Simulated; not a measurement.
{"formula": "Ba5V5O14", "space_group": "C2/m", "property": "a calculation that gave no result", "of": {"calculation": "a core-hole calculation", "settings": {"element": "O", "functional": "hse06"}}, "method": {"name": "a core-hole calculation in HSE06, for the crystal as relaxed in r²SCAN+U (U = 1 eV on V)", "program": "dft"}, "notes": ["The remaining notes are on the crystal's structure and ground state.", "In our tests on oxides, the gap in r²SCAN with a U missed measured ones by 0.5 eV on average, and was about as often too wide as too narrow.", "r²SCAN+U can choose the wrong magnetic order, or give one to a crystal that really has none.", "With a U, an order of the d orbitals can distort a crystal far more than it really does."], "caution": "The crystal's structure or ground state is in some doubt; see the notes after the results.", "structure": {"cell": {"a": 10.06, "b": 5.773, "c": 12.056, "beta": 90.17}, "sites": [["Ba", "2a", 0, 0, 0], ["Ba", "4i", 0.3331, 0, 0.5701], ["Ba", "4i", 0.3337, 0, 0.2395], ["V", "2c", 0, 0, 0.5], ["V", "4i", 0.0019, 0, 0.2873], ["V", "4i", 0.3324, 0, 0.8689], ["O", "4i", 0.1545, 0, 0.3963], ["O", "4i", 0.1696, 0, 0.816], ["O", "4i", 0.3332, 0, 0.0091], ["O", "8j", 0.0761, 0.2268, 0.6016], ["O", "8j", 0.0861, 0.2554, 0.1839]], "relaxed_in": "r²SCAN+U (U = 1 eV on V)", "starting_structure": "a calculated one from the Materials Project"}, "ground_state": {"method": "r²SCAN+U", "program": "dft", "energy_above_hull_meV_per_atom": 3, "magnetic_order": "ferromagnetic", "kind_of_order_is_decided_in_this_method": false}, "notes_on_the_results": {"notes": ["It was stopped before it finished.", "The remaining notes are on the crystal's structure and ground state.", "The crystal's structure is within 0.1 Å of space group P-3m1.", "The crystal's relaxation began in space group P-3m1 with 24 atoms in the primitive cell, and didn't keep that symmetry.", "The lowest calculated mixture of competing phases rests on the fitted energy of V, with which that metal's compounds are usually off by 0.1 eV for each of its atoms, and seldom by over 0.3. Alloys and other metal-rich compounds of V are left out in r²SCAN+U, and one of them might lower the mixture.", "The magnetic order is undecided, since the lowest states are too close to rank with confidence."]}, "run_times": {"this_calculation": ["HSE06 single point (24 atoms, 24 k-points, spin-polarised): 8.2 min on 16 vCPUs (AMD EPYC).", "PBEsol+U DFPT permittivity and Born charges with their ground state (24 atoms, 96 k-points, 256-point k-mesh for the field's response in a reduced basis, spin-polarised): 13 min on 32 vCPUs (AMD EPYC).", "pydefect, image-charge correction: 2 s on 4 vCPUs (Intel Xeon).", "HSE06 ΔSCF core-level binding energy from a ground state and a core-hole run, unfinished (72 atoms, 8 k-points, spin-polarised): 6.0 h on 32 vCPUs (AMD EPYC).", "Together these used 201 vCPU-hours."]}}